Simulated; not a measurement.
{"material": "amorphous Si₂N₂O", "defect": "In in place of Si", "method": "These results are calculated by density functional theory, in the hybrid HSE06 unless a key names another functional. The film is modelled by 6 periodic cells, with no surface, which were chosen from 32 for a low energy, a wide gap and few dangling bonds. First the learned potential PET-MAD-S 1.6 quenched 1 from the melt at about 60 K/ps, with springs to keep hot anions from pairing; learned NEP potentials quenched 5 from the melt at about 4 K/ps and a chosen density, with springs against gas molecules, and the learned PET-MAD-S 1.6 annealed those. r²SCAN then aged each by keeping whichever of over 100 local disturbances lowered it, and r²SCAN+rVV10 relaxed it to zero stress. Plain r²SCAN then relaxed its atoms once more. Each site is a random Si atom of a cell. The film only relaxes about the defect, and isn't melted or annealed with it, so an impurity that was there during growth may be bonded otherwise. Our plane-wave PAW DFT code relaxed each charge at fixed volume and spin, first in r²SCAN (500 eV) from distorted starts and from the neighbouring charges' structures, and then in HSE06 (450 eV) from the best of those, at the k-point (¼, ¼, ¼), with Γ too for the band edges. Spin–orbit coupling and zero-point motion are left out. Charged cells have Kumagai and Oba's correction, and vertical levels that of Gake et al., both in our own code, with the film's dielectric constants from perturbation theory in r²SCAN, at Γ in one to three of its cells.", "known_error": "In our tests, mostly on vacancies, H and main-group guests in oxides and nitrides, a site's thermodynamic level in HSE06 moved by 0.05 eV in VASP at the same structures (root mean square), by 0.2 in a cell four times as large, and by 0.2 with 60% more starts, which moved a mean of six sites by 0.1. Most hardly moved, and a few by 1 eV or more. Those starts moved HSE06's vertical levels by 0.4 eV, and formation energies in both HSE06 and r²SCAN by 0.2, apart from two sites in Si₃N₄. Where we compared them, HSE06's gaps of such cells lay from about 1.5 eV under measured ones (SiO₂ and AlN) to about 1 over (Nb₂O₅), so whether a level near an edge is in a real film's gap isn't settled.", "check_against_measurements": "We found no measured level of an identified defect in an amorphous nitride. In HSE06, eleven vertical levels in amorphous oxides were 0.9 eV from measured absorption, photoemission and detrapping energies (root mean square), which misses our bar of 0.6, though an absorption also has the attraction that these leave out. The error in a change was 1.2 eV, against 2.1 for predicting none. HSE06's thermodynamic levels in two silicate glasses failed against redox potentials in melts: under 80% of pairs were in order, and changes were worse than predicting none. A melt compensates each charge and these cells don't, and the errors follow the defect's charge, by about 1 eV for each unit.", "definitions": "A level is the Fermi level at which two relaxed charges are equal in energy, whatever barrier lies between them. A vertical level keeps the atoms of its first charge, and has no attraction between electron and hole. Each method's edges are its own highest filled and lowest empty levels of the same cell with nothing added. They can be tail states, and they and the film's own traps can lie on the miscoordinated atoms that a fast quench leaves. U is the level at which a charge gains an electron less that at which it loses one. It is given only at sites where every carrier is on or beside the defect, and the spin on the In changes in both steps with no bond between anions made or broken, so its mean needn't be the difference of the mean levels. A carrier counts as spread if under about half of it lies in a sphere of 15 atoms' volume. So small a cell can't hold a shallow, hydrogen-like state. A state with no unpaired electron is spin-restricted. Each method has its own state of each charge, which is the lowest that it found, except that one with a spread carrier has to be 0.7 eV lower to count, and one with a carrier trapped elsewhere 0.5 eV. Charges that weren't tried can be lower, as the film itself can trap further carriers. A bond is any contact within 0.45 Å of the covalent radii's sum that no third atom bridges at over 80°. Formation energies have the Fermi level at the method's own valence edge, and exchange atoms with tetragonal In and Si. They leave out what the glass itself gained, where undoing the defect shows a gain. If the In held all the change, its formal valence would be the charge plus 4. An atom's spin or share is that in its Voronoi cell.", "charges_tried": ["0", "−1", "−2"], "charges_left_out_as_too_large_for_the_cell": ["−3"], "site": "5 of 6", "place_angstrom": [6.19, 9.74, 9.46], "bonds_of_the_Si_that_was_there_in_r2scan": "O at 1.63, N at 1.70, N at 1.72, N at 1.75 Å", "the_host_cells_atoms_by_number_of_bonds_in_r2scan": {"N": {"2": 1, "3": 41, "4": 2}, "O": {"2": 22}, "Si": {"4": 43, "5": 1}}, "structure_before_relaxing_made_from_the_r2scan_host": {"lattice_angstrom": [[11.337, 0.254, -0.166], [0.25, 10.984, -0.148], [-0.163, -0.148, 10.613]], "positions_angstrom": {"N1": [8.77, 9.13, 2.86], "N2": [8.17, 6.69, 4.06], "N3": [2.21, 6.44, 2.21], "N4": [10.74, 3.15, 1.56], "N5": [10.92, 9.67, 0.27], "N6": [0.51, 2.91, 10.1], "N7": [9.17, 7.46, 9.51], "N8": [11.46, 5.09, 3.51], "N9": [9.17, 4.62, 10.14], "N10": [5.64, 9.97, 2.73], "N11": [2.77, 4.83, 10.33], "N12": [8.68, 7.69, 6.68], "N13": [3.48, 1.18, 2.65], "N14": [6.34, 8.63, 5.38], "N15": [10.79, 10.63, 2.88], "N16": [7.32, 0.22, 6.13], "N17": [9.13, 4.55, 5.44], "N18": [8.39, 0.29, 0.86], "N19": [7.36, 4.24, 8.06], "N20": [2.13, 9.41, 2.17], "N21": [6.39, 2.25, 1.66], "N22": [6.63, 4.73, 0.22], "N23": [3.69, 10.61, 0.24], "N24": [2.83, 3.4, 8.26], "N25": [6.66, 5.74, 5.85], "N26": [4.66, 9.15, 8.93], "N27": [-0.02, 8.02, 7.86], "N28": [7.24, 9.33, 8.19], "N29": [7.6, 2.59, 5.81], "N30": [10.2, 1.32, 5.37], "N31": [10.31, 1.21, 9.96], "N32": [4.44, 4.2, 2.03], "N33": [9.78, 2.94, 7.61], "N34": [3.45, 2.3, 0.21], "N35": [5.73, 0.41, 10.11], "N36": [-0.3, 5.66, 1.09], "N37": [4.19, 8.08, 0.94], "N38": [4.15, 10.43, 4.59], "N39": [1.0, 0.55, 1.45], "N40": [5.65, 1.64, 4.31], "N41": [7.08, 4.03, 3.27], "N42": [8.21, 1.09, 3.54], "N43": [3.41, 0.74, 8.56], "N44": [2.04, 3.66, 2.07], "O45": [8.64, 6.83, 1.38], "O46": [0.62, 1.98, 3.82], "O47": [2.84, 9.79, 6.75], "O48": [6.75, 6.8, 8.35], "O49": [4.02, 7.91, 3.65], "O50": [6.67, 9.06, 0.22], "O51": [5.06, 2.29, 6.97], "O52": [0.52, 1.46, 7.72], "O53": [2.27, 8.54, 9.3], "O54": [2.73, 1.44, 6.12], "O55": [5.36, 10.58, 6.89], "O56": [0.43, 7.13, 10.02], "O57": [11.25, 7.84, 2.88], "O58": [0.29, 3.57, 5.98], "O59": [11.05, 6.5, 5.73], "O60": [10.46, 8.98, 5.14], "O61": [1.41, 10.69, 4.75], "O62": [4.72, 5.31, 7.98], "O63": [9.66, 9.9, 8.8], "O64": [2.25, 6.2, 8.05], "O65": [7.69, 2.3, 9.94], "O66": [6.42, 7.59, 2.35], "Si67": [3.5, 2.73, 1.89], "Si68": [10.39, 7.86, 6.36], "Si69": [8.01, 7.57, 2.63], "Si70": [0.58, 3.35, 2.93], "Si71": [7.11, 1.43, 0.35], "Si72": [10.76, 5.04, 5.11], "Si73": [2.3, 3.22, 9.9], "Si74": [8.93, 10.81, 2.35], "Si75": [6.29, 5.47, 7.53], "Si76": [9.74, 10.73, 10.17], "Si77": [7.59, 3.95, 9.79], "Si78": [2.58, -0.01, 1.77], "Si79": [4.69, 0.44, 3.59], "Si80": [3.08, 7.94, 2.29], "Si81": [6.16, 4.05, 1.64], "Si82": [10.33, 8.99, 3.55], "Si83": [6.17, 1.63, 5.98], "Si84": [8.44, 3.68, 6.85], "Si85": [0.15, 1.75, 0.7], "Si86": [1.32, 7.36, 8.69], "Si87": [10.75, 4.36, 0.34], "Si88": [8.49, 1.17, 5.27], "Si89": [0.49, 6.15, 2.53], "Si90": [9.52, 6.41, 0.11], "Si91": [6.78, 9.85, 6.6], "Si92": [10.94, 2.48, 6.42], "Si93": [2.82, 10.85, 5.51], "Si94": [10.83, 2.22, 8.73], "Si95": [7.42, 7.27, 5.51], "Si96": [6.92, 2.29, 3.3], "Si97": [4.01, 0.77, 10.15], "Si98": [7.69, 5.04, 4.53], "Si99": [-0.05, 0.58, 4.32], "Si100": [3.54, 8.89, 10.19], "Si101": [3.5, 2.04, 7.45], "Si102": [8.02, 7.8, 8.29], "Si103": [5.09, 9.05, 4.19], "Si104": [0.59, 9.96, 1.65], "Si105": [10.56, 8.5, 9.36], "Si106": [3.0, 5.06, 1.48], "Si107": [4.04, 10.19, 7.76], "Si108": [3.27, 5.05, 8.63], "Si109": [5.71, 8.76, 1.49], "In110": [6.19, 9.74, 9.46]}}, "gap_in_hse06_ev": 4.71, "gap_in_r2scan_ev": 3.81, "levels": [{"charges": "0/−1", "above_valence_edge_in_hse06_ev": 0.6, "below_conduction_edge_in_hse06_ev": 4.11, "above_valence_edge_in_r2scan_ev": 0.15, "notes_on_hse06": ["Here the spin changes on the atoms beside the In, and hardly on the In itself."]}, {"charges": "−1/−2", "above_valence_edge_in_hse06_ev": 4.71, "below_conduction_edge_in_hse06_ev": 0.0, "above_valence_edge_in_r2scan_ev": 3.99}], "vertical_levels": [{"from_charge": "0", "to_charge": "−1", "above_valence_edge_in_hse06_ev": 1.71, "below_conduction_edge_in_hse06_ev": 3.0}, {"from_charge": "−2", "to_charge": "−1", "above_valence_edge_in_hse06_ev": 2.72, "below_conduction_edge_in_hse06_ev": 1.99}], "states_in_hse06": [{"charge": "0", "unpaired_electrons": 1, "carriers": "on or beside the defect", "lowest_of_the_charges_tried_at_fermi_levels": "below 0.60 eV", "formation_energy_in_r2scan_ev": 5.92, "bonds_of_the_added_In": "O at 1.97, N at 2.03, N at 2.03, N at 2.10 Å", "atoms_with_most_spin": [{"atom": "N28", "spin": 0.75, "from_the_added_atom_angstrom": 2.0, "bonds": "Si at 1.74, Si at 1.75, In at 2.03 Å"}], "other_minima": [{"uncorrected_energy_over_this_in_hse06_ev": -0.19, "unpaired_electrons": 1, "carriers": "some trapped elsewhere in the film"}], "unpaired_electrons_tried_in_either_method": [1], "starts": {"HSE06": 4, "r²SCAN": 15}, "largest_force_ev_per_angstrom": 0.027, "relaxed_positions_of_atoms_that_moved_over_0.15_angstrom": {"N12": [8.8, 7.49, 6.62], "N26": [4.61, 8.96, 8.86], "N28": [7.46, 9.22, 7.91], "N35": [5.7, 0.75, 10.15], "O50": [6.88, 8.88, 0.54], "O53": [2.2, 8.55, 9.45], "O63": [9.5, 9.9, 8.84], "O66": [6.35, 7.55, 2.58], "Si91": [6.78, 9.85, 6.43], "Si102": [8.14, 7.63, 8.18], "In110": [6.41, 9.82, 9.54]}}, {"charge": "−1", "unpaired_electrons": 0, "lowest_of_the_charges_tried_at_fermi_levels": "above 0.60 eV and below 4.71 eV", "formation_energy_in_r2scan_ev": 6.07, "correction_included_in_hse06_ev": 0.15, "bonds_of_the_added_In": "O at 1.99, N at 1.99, N at 2.05, N at 2.12 Å", "unpaired_electrons_tried_in_either_method": [0], "starts": {"HSE06": 1, "r²SCAN": 10}, "largest_force_ev_per_angstrom": 0.016, "relaxed_positions_of_atoms_that_moved_over_0.15_angstrom": {"N12": [8.78, 7.43, 6.61], "N26": [4.58, 8.97, 8.85], "N28": [7.48, 9.22, 7.85], "N35": [5.7, 0.72, 10.16], "O50": [6.87, 8.93, 0.52], "O53": [2.17, 8.54, 9.46], "O65": [7.81, 2.37, 10.01], "O66": [6.34, 7.56, 2.55], "Si102": [8.09, 7.69, 8.16], "In110": [6.44, 9.79, 9.45]}}, {"charge": "−2", "unpaired_electrons": 1, "carriers": "on or beside the defect", "lowest_of_the_charges_tried_at_fermi_levels": "above 4.71 eV", "formation_energy_in_r2scan_ev": 10.06, "correction_included_in_hse06_ev": 0.75, "bonds_of_the_added_In": "O at 2.01, N at 2.02, N at 2.06, N at 2.21, Si at 2.97 Å", "atoms_with_most_spin": [{"atom": "Si76", "spin": 0.36, "from_the_added_atom_angstrom": 3.0, "bonds": "O at 1.67, N at 1.76, N at 1.81, N at 1.84, In at 2.97 Å"}, {"atom": "In110", "spin": 0.16}, {"atom": "N18", "spin": 0.14, "from_the_added_atom_angstrom": 3.0, "bonds": "Si at 1.68, Si at 1.78, Si at 1.84 Å"}, {"atom": "O63", "spin": 0.1, "from_the_added_atom_angstrom": 3.4, "bonds": "Si at 1.67, Si at 1.67 Å"}], "unpaired_electrons_tried_in_either_method": [1], "starts": {"HSE06": 1, "r²SCAN": 17}, "largest_force_ev_per_angstrom": 0.021, "relaxed_positions_of_atoms_that_moved_over_0.15_angstrom": {"N5": [10.76, 9.69, 0.29], "N12": [8.83, 7.39, 6.59], "N18": [8.41, 0.45, 1.0], "N27": [0.06, 7.89, 7.83], "N28": [7.55, 9.2, 7.79], "N35": [5.7, 0.78, 10.22], "O50": [6.88, 8.94, 0.5], "O59": [11.2, 6.45, 5.65], "O63": [9.99, 9.94, 8.65], "O65": [7.79, 2.43, 10.08], "O66": [6.35, 7.58, 2.54], "Si68": [10.49, 7.75, 6.32], "Si71": [7.14, 1.58, 0.46], "Si76": [9.54, 10.73, 10.05], "Si91": [6.83, 9.83, 6.46], "Si102": [8.15, 7.69, 8.14], "In110": [6.73, 9.95, 9.47]}}]}